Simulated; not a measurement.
{"formula": "TlAgSeCl6", "space_group": "P312", "property": "relaxed structure and formation energy", "method": {"name": "r²SCAN+rVV10", "program": "our DFT code"}, "notes": ["A learned potential took the relaxation's first steps, and DFT finished it. No distortion of lower symmetry was looked for, except any that an order of spins or orbitals brings, so the crystal may be unstable against one.", "The values with spin–orbit coupling rest on a further run, with no atom moved. All the others leave it out. In our tests on six compounds, our DFT code and VASP differed by 0.01 eV per atom on average in the coupling's effect on the formation energy.", "The hull is built from a list of measured and predicted phases of these elements, in the same method. Most of those were relaxed by a learned potential and then loosely by DFT, which in a few left the potential's cell as it was.", "In our tests the cohesive energies of 22 transition metals missed by 0.4 eV per atom on average, and a compound carries its elements' errors in proportion.", "Without spin–orbit coupling, which lowers free atoms of Tl, Pb, Bi and Po, the cohesive energy is too high.", "The formation energy is relative to hcp Tl, fcc Ag, trigonal Se and Cl₂ molecules.", "Our list of phases has no other structure of this formula, so none was compared.", "r²SCAN+rVV10 puts Cu's and Ag's filled d levels too high, so such a compound's gap is typically 1 to 2 eV too narrow, and can close.", "With spin–orbit coupling a gap in r²SCAN+rVV10 is usually too narrow, so it needn't be nearer the real one than the gap without."], "structure": {"cell": {"a": 6.773, "c": 6.506}, "sites": [["Tl", "1a", 0, 0, 0], ["Ag", "1d", "1/3", "2/3", 0.5], ["Se", "1f", "2/3", "1/3", 0.5], ["Cl", "6l", 0.3842, 0.0333, 0.7164]], "relaxed_in": "r²SCAN+rVV10", "before_relaxation": {"source": "a calculated one from the Alexandria database", "space_group": "P312", "cell": {"a": 6.906, "c": 6.783}, "sites": [["Tl", "1a", 0, 0, 0], ["Ag", "1d", "1/3", "2/3", 0.5], ["Se", "1f", "2/3", "1/3", 0.5], ["Cl", "6l", 0.3862, 0.0358, 0.7076]]}}, "values": {"formation_energy_eV_per_atom": -0.662, "energy_above_hull_meV_per_atom": 76, "cohesive_energy_eV_per_atom": 2.45, "band_gap_eV": 1.81, "gap_is_direct": false, "least_direct_gap_eV": 1.96, "density_g_per_cm3": 3.88, "volume_Å3_per_atom": 28.72, "magnetic_order": "none", "formation_energy_with_spin_orbit_eV_per_atom": -0.64, "band_gap_with_spin_orbit_eV": 1.62, "least_direct_gap_with_spin_orbit_eV": 1.77, "dimensions_of_bonding": 3, "is_polar": false, "nearest_neighbours_Å": {"Se–Cl": 2.43, "Ag–Cl": 2.72, "Tl–Cl": 3.1}, "neighbours": {"Tl": "6 Cl at 3.10 Å [TlCl₆ octahedron, angles 87 to 97°]", "Ag": "6 Cl at 2.72 Å [AgCl₆ octahedron, angles 76 to 96°]", "Se": "6 Cl at 2.43 Å [SeCl₆ octahedron, angles 87 to 94°]", "Cl": "1 Se at 2.43 Å, 1 Ag at 2.72 Å (Se–Cl–Ag 99°) and 1 Tl at 3.10 Å"}, "lowest_mixture_of_other_formulas": [{"formula": "Tl2SeCl6", "space_group": "Fm-3m", "share_of_atoms": 0.5, "formation_energy_eV_per_atom": -0.886, "structure_is_by_analogy": true}, {"formula": "SeCl4", "space_group": "C2/c", "share_of_atoms": 0.278, "formation_energy_eV_per_atom": -0.523, "structure_is_from": "the Materials Project"}, {"formula": "AgCl", "space_group": "Fm-3m", "share_of_atoms": 0.222, "formation_energy_eV_per_atom": -0.673, "structure_is_from": "the Materials Project"}], "energy_above_that_mixture_meV_per_atom": 76}, "notes_on_the_results": {"notes": ["Through its 6 Cl, Tl shares corners with 6 Ag and 6 Se. Through its 6 Cl, Ag shares edges with 3 Se, and corners with 6 Tl. Through its 6 Cl, Se shares edges with 3 Ag, and corners with 6 Tl.", "No moments survive from a start with parallel spins.", "The band gap is indirect, from a point near k = (0.67, −0.33, 0.14) to a point near k = (0.11, 0.11, 0.39). The least direct gap lies at K. Here k is in the reciprocal axes of the conventional cell."], "on_the_method": {"known_error": "On compounds with a large volume per atom in our tests, it missed measured formation enthalpies by 0.06 eV per atom and volumes by 1.7% on average. Its competing phases and elements may have used any of our builds. Put on one zero, their energies agreed within 0.13 meV per atom in nine of ten, but about one magnetic run in fifty ended in another state."}}, "run_times": {"relaxation_and_ground_state": ["The learned potential PET-MAD, first guess at the structure, which DFT may not use (9 atoms): 14 s on 4 vCPUs (AMD EPYC).", "Our DFT code, r²SCAN+rVV10 single point, 2 runs (9 atoms): 11 s (3×3×3 k-mesh) and 12 s (4×4×4 k-mesh, spin-polarised) on 4 vCPUs (Intel Xeon).", "Our DFT code, r²SCAN+rVV10 relaxation (9 atoms, 4×4×4 k-mesh, 7 steps): 43 s on 4 vCPUs (Intel Xeon).", "Our DFT code, r²SCAN+rVV10 relaxation (9 atoms, 150 k-points, 2 steps): 7 s on 16 vCPUs (Intel Xeon).", "Our DFT code, r²SCAN+rVV10 single point with band energies, 2 runs (9 atoms, 4×4×4 k-mesh): 29 s (bands at 33 k-points) and 35 s (bands at 50 k-points) on 4 vCPUs (Intel Xeon).", "Our DFT code, r²SCAN+rVV10 single point with band energies (9 atoms, 4×4×4 k-mesh, bands at 60 k-points): 15 s on 16 vCPUs (Intel Xeon).", "Our DFT code, r²SCAN+rVV10+SOC single point with band energies, 2 runs (9 atoms, 3×3×3 k-mesh): 10 s (bands at 12 k-points) and 11 s (with a search for the band edges over many further k-points) on 16 vCPUs (Intel Xeon).", "Together these used 21 vCPU-minutes."]}}